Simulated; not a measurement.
{"formula": "Ca2InMoO6", "space_group": "P2_1/c", "property": "effective masses", "method": {"name": "r²SCAN+U without spin–orbit coupling or phonons, as the bare bands' conductivity masses, averaged over each edge's carriers at 300 K", "program": "The DFT code and BoltzTraP2 26.3.1"}, "notes": ["A carrier's mass is the harmonic mean over directions.", "The distance to the next band is the least at one k-point, among the states within 0.1 eV of the edge.", "Spin–orbit coupling on its heavy atoms can change the masses markedly.", "The moments are held in their order, which a real crystal may have lost at 300 K. Another order, even of nearly the same energy, can halve or double a heavy mass.", "These masses can depend strongly on the U, and with the same U two codes differed by a quarter in one of our tests. Real carriers in such a crystal may hop as small polarons, which are left out.", "The remaining notes are on the crystal's structure and ground state.", "The gap in r²SCAN+U may be too narrow, but a U on Mo or W can also open a gap in a crystal that is really a metal.", "r²SCAN+U can choose the wrong magnetic order, or give one to a crystal that really has none.", "A U can give moments to a compound with one d electron that really has none, as it does the metal SrVO₃, and VO₂, whose ions really pair."], "caution": "Some of these results are doubtful; see the notes after them.", "structure": {"cell": {"a": 5.47, "b": 5.721, "c": 9.57, "beta": 124.32}, "sites": [["Ca", "4e", 0.2618, 0.057, 0.7499], ["In", "2a", 0, 0, 0], ["Mo", "2d", 0.5, 0, 0.5], ["O", "4e", 0.153, 0.0456, 0.2594], ["O", "4e", 0.2643, 0.6828, 0.0483], ["O", "4e", 0.3746, 0.2083, 0.0614]], "relaxed_in": "r²SCAN+U (U = 2.7 eV on Mo)", "starting_structure": "a calculated one from the Alexandria database"}, "values": {"electron_mass_mₑ": 7.1, "electron_masses_by_direction_mₑ": {"along b": 3.2, "along c": 12, "normal to the bc plane": 30}, "electron_density_of_states_mass_mₑ": 9.3, "effective_density_of_conduction_states_at_300_K_per_cm3": 7.2e+20, "distance_to_the_next_conduction_band_of_its_spin_eV": 0.0, "hole_mass_mₑ": 9.0, "hole_masses_by_direction_mₑ": {"along b": 5.7, "at 20° from [101]": 9.3, "at 15° from [10−1]": 20}, "hole_density_of_states_mass_mₑ": 9.1, "effective_density_of_valence_states_at_300_K_per_cm3": 6.9e+20, "distance_to_the_next_valence_band_of_its_spin_eV": 0.0}, "ground_state": {"method": "r²SCAN+U", "program": "dft", "energy_above_hull_meV_per_atom": 20, "magnetic_order": "antiferromagnetic"}, "notes_on_the_results": {"notes": ["The magnetic cell is twice as large as the crystal's primitive cell. That folds the bands, so the next band can be the same one, brought from another wavevector."], "on_the_method": {"known_error": "We have no test on magnets or on bands as narrow as its electrons' and holes', whose masses depend strongly on the functional and the U, and whose real carriers often hop as small polarons."}}, "run_times": {"this_property": ["r²SCAN+U single point with band energies, 6 runs (40 atoms, 80 k-points, spin-polarised): from 25 s (bands at 1 k-point) to 3.7 min (bands at 320 k-points) on 16 vCPUs (AMD EPYC), summing to 12 min.", "BoltzTraP2, band interpolation and Boltzmann transport (40 atoms, 12 bands, 302 irreducible k-points): 7 s on 4 vCPUs (AMD EPYC).", "Together these used 3.2 vCPU-hours."]}}